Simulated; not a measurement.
{"formula": "EuClF", "space_group": "P4/nmm", "property": "electric field gradients and quadrupole couplings", "method": {"name": "r²SCAN", "program": "dft", "known_error": "In our tests on 74 crystals, none a known magnet or with a U, 83 quadrupole couplings lay typically 10% from the measured ones, but small ones can be far off, and in four salts with nearly degenerate d orbitals Fe's Mössbauer splittings were mostly 1.6 to 3 times too large."}, "notes": ["The gradients are for atoms at rest. Vzz is the tensor's principal value of largest size. A coupling is the size of eQVzz/h, for the isotope's tabulated quadrupole moment Q (Stone, IAEA, INDC(NDS)-0833, 2021).", "Spin–orbit coupling is left out, which can move the gradients at and beside Eu. In our tests it moved some heavy elements' by next to nothing, and Bi's in Bi₂Se₃ by over half.", "We haven't compared a gradient at Eu with measurement, so the known error doesn't cover it.", "The gradients are those of the magnetic state, whose order, uneven filling of the orbitals or slight distortion can give a site a gradient or an asymmetry that the structure's symmetry forbids. Where it makes a site's atoms differ, the largest is given. An NQR line leaves out the hyperfine field of that order, which would split it.", "The remaining notes are on the crystal's structure and ground state.", "r²SCAN can make the volume of a compound of divalent Eu 5% too small.", "r²SCAN puts europium's filled 4f states too high, so the real gap may be much wider than r²SCAN's.", "r²SCAN can choose the wrong magnetic order, or give one to a crystal that really has none."], "caution": "The crystal's structure or ground state is in some doubt; see the notes after the results.", "structure": {"origin_choice": 2, "cell": {"a": 4.087, "c": 6.978}, "sites": [["Eu", "2c", 0.25, 0.25, 0.2053], ["Cl", "2c", 0.25, 0.25, 0.6456], ["F", "2a", 0.75, 0.25, 0]], "relaxed_in": "r²SCAN", "starting_structure": "a calculated one from the Materials Project"}, "values": {"sites": {"Eu": {"Vzz_1e21_V_per_m2": 0.91, "asymmetry": 0.0, "isotope": "151Eu", "quadrupole_coupling_size_MHz": 19.8, "highest_NQR_line_MHz": 5.93}, "Cl": {"Vzz_1e21_V_per_m2": -1.63, "asymmetry": 0.0, "Vzz_axis": "along c (towards a neighbouring Eu)", "isotope": "35Cl", "quadrupole_coupling_size_MHz": 3.22, "highest_NQR_line_MHz": 1.61}, "F": {"Vzz_1e21_V_per_m2": 0.44, "asymmetry": 0.0}}}, "ground_state": {"method": "r²SCAN", "program": "dft", "energy_above_hull_meV_per_atom": 0, "magnetic_order": "ferromagnetic", "kind_of_order_is_decided_in_this_method": false}, "notes_on_the_results": {"notes": ["By Löwdin's projections, Cl's p orbital along the axis of Vzz holds 1.82 electrons, and the two across it 1.81 each on average. These counts move charge from anions to cations, so they compare only between sites with like neighbours, and to about 0.03 electron. In our tests an imbalance of under 0.2 electron followed the gradient poorly.", "The remaining notes are on the crystal's structure and ground state.", "The magnetic order is undecided, since the lowest states are too close to rank with confidence.", "The gap depends on the order: in r²SCAN and on the same k-points, another state, with opposed spins and no net moment, has a gap that is 0.15 eV wider."]}, "run_times": {"this_property": ["r²SCAN single point with electric field gradients (6 atoms, 392 k-points, spin-polarised): 28 s on 4 vCPUs (AMD EPYC).", "r²SCAN single point (6 atoms, 392 k-points, spin-polarised): 33 s on 4 vCPUs (AMD EPYC).", "Together these used 4.1 vCPU-minutes."]}}